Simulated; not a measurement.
{"formula": "WCrP2", "space_group": "Imm2", "property": "magnetic ordering temperature, exchange couplings and magnons", "method": {"name": "r²SCAN linear response, with a classical Monte Carlo", "program": "The DFT code and UppASD 6.0.2"}, "notes": ["The spins are turned slightly, with all the electrons free to relax, and the energy is mapped on E = −Σ J e·e over pairs of unit vectors, so a positive J favours parallel spins.", "The response is on a k-mesh of 960 points, with 92 empty bands and a smearing of 0.1 eV.", "The Curie–Weiss temperature is much rougher than an ordering temperature, and can have the wrong sign where couplings compete.", "A coupling's neighbours are the number of such pairs that an atom of its first site has, on average.", "An element's sites are numbered as they come in the structure.", "The values leave out spin–orbit coupling.", "The remaining notes are on the crystal's structure and ground state.", "r²SCAN puts the magnetic metals Cr, Fe and Co too low in energy beside many of their compounds, so one that has been made can seem unstable, most of all where that element is among its competing phases.", "r²SCAN can give a metal moments that are too large, or that the real one lacks, and can choose the wrong order."], "caution": "Some of these results are doubtful; see the notes after them.", "structure": {"cell": {"a": 3.216, "b": 3.192, "c": 10.755}, "sites": [["W", "2a", 0, 0, 0], ["Cr", "2b", 0, 0.5, 0.2585], ["P", "2a", 0, 0, 0.5928], ["P", "2b", 0, 0.5, 0.8294]], "relaxed_in": "r²SCAN", "starting_structure": "a calculated one from the Alexandria database"}, "values": {"neel_temperature_K": 777, "mean_field_temperature_K": 1230, "curie_weiss_temperature_K": 938, "model_keeps_the_order": true, "magnon_bandwidth_meV": 692, "fastest_magnon_speed_km_per_s": 43, "slowest_magnon_speed_km_per_s": 32, "mean_spins_with_what_they_induce_μB": {"Cr": 1.9}, "chief_couplings": [{"pair": "Cr–Cr", "distance_Å": 3.19, "neighbours": 2, "spins": "parallel", "J_meV": 111.3}, {"pair": "Cr–Cr", "distance_Å": 3.22, "neighbours": 2, "spins": "parallel", "J_meV": 43.1}, {"pair": "Cr–Cr", "distance_Å": 4.53, "neighbours": 4, "spins": "parallel", "J_meV": -3.6}, {"pair": "Cr–Cr", "distance_Å": 5.84, "neighbours": 8, "spins": "opposed", "J_meV": -3.4}, {"pair": "Cr–Cr", "distance_Å": 6.38, "neighbours": 2, "spins": "parallel", "J_meV": -7.3}, {"pair": "Cr–Cr", "distance_Å": 7.38, "neighbours": 8, "spins": "opposed", "J_meV": -2.4}]}, "ground_state": {"method": "r²SCAN", "program": "dft", "energy_above_hull_meV_per_atom": 91, "magnetic_order": "antiferromagnetic"}, "notes_on_the_results": {"notes": ["In this calculation it is a metal. The moment on P2 (0.11 μB) counts as induced, and not as a spin.", "All of one atom's couplings add up to: Cr +319 meV. In such a sum each counts as positive where it favours this order. The model fades them out between 7 and 14 Å, and each sum is of the faded ones, though the chief couplings are given whole. In the model, parallel spins lie 38 meV per spin above this order, with the structure held.", "In the model this order is stable against every small turn, so no spiral, canting or other order lies lower.", "The magnons are from linear spin-wave theory without anisotropy. The higher magnons would be broadened by the electrons' spin flips.", "The remaining notes are on the crystal's structure and ground state.", "The crystal lies 91 meV per atom above another structure of this formula, one from our own calculations in space group P6_3/mmc."]}, "run_times": {"this_property": ["r²SCAN single point (8 atoms, 140 k-points, spin-polarised, light settings): 12 s on 4 vCPUs (Intel Xeon).", "r²SCAN single point with exchange couplings (8 atoms, 960 k-points, spin-polarised): 12 min on 16 vCPUs (AMD EPYC).", "UppASD, classical Heisenberg Monte Carlo temperature scan with the model's ground state and spin waves (2 spins and 206 couplings per cell, supercells of some thousands of spins): 27 s on 16 vCPUs (AMD EPYC).", "Together these used 3.3 vCPU-hours."]}}